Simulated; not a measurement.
{"series": "Ions by the loss of Cl from GaEtₙCl, in the gas", "what_changes": "the number of Et ligands, n", "about": "These values are gathered from the members' own records, and the series may have further members that aren't given here. A pair of members is compared in the methods that have both. The methods disagree on it if two put it in opposite orders, each by more than any stated margin, and it's otherwise too close to tell if one is within that margin. Signs are counted likewise. A percentage is null where the mean size is within the margin. Agreement between methods doesn't show that they're right.", "quantities": [{"quantity": "the threshold at 0 K of dissociative attachment, with the electron on what is lost, in eV", "methods_and_checks": ["A threshold is the least energy that an electron has to bring for the parts at rest, with no barrier or resonance calculated, and a negative one means that the step gives out energy. Single points in PySCF, in a triple-zeta basis with diffuse functions (quadruple zeta for CCSD(T)), on ωB97X-D3(BJ) structures, with a shared spin–orbit shift and, unless the value is vertical, zero-point energy. A member may never have been made. Each ion has the lowest form that any start reached. Other isomers weren't searched for, and may lie lower. Thresholds of attachment aren't checked against measurements."], "members": [{"member": "e⁻ + GaCl → Ga + Cl⁻", "ωB97M-V": 1.17, "PBE0-D3(BJ)": 1.21, "r²SCAN-D4": 1.23, "B2GP-PLYP-D3(BJ)": 1.23, "CCSD(T)": 1.19}, {"member": "e⁻ + GaEtCl → GaEt + Cl⁻", "ωB97M-V": -0.6, "PBE0-D3(BJ)": -0.4, "r²SCAN-D4": -0.29, "B2GP-PLYP-D3(BJ)": -0.49, "CCSD(T)": -0.57}, {"member": "e⁻ + GaEt2Cl → GaEt2 + Cl⁻", "ωB97M-V": 1.15, "PBE0-D3(BJ)": 1.14, "r²SCAN-D4": 1.12, "B2GP-PLYP-D3(BJ)": 1.2, "CCSD(T)": 1.22}], "agreement": {"margin": 0.05, "all methods": {"on_each_member's_sign": {"agree": 3, "disagree": 0}, "on_each_pair's_order": {"agree": 2, "disagree": 0, "too_close_to_tell": 1}}, "PBE0-D3(BJ) against ωB97M-V": {"on_each_member's_sign": {"agree": 3, "disagree": 0}, "on_each_pair's_order": {"agree": 2, "disagree": 0, "too_close_to_tell": 1}, "mean_difference": 0.0767, "mean_absolute_difference_as_percent_of_the_mean_size": 8.6, "mean_absolute_difference_in_changes_between_members_as_percent_of_their_mean_size": 11.9}, "r²SCAN-D4 against ωB97M-V": {"on_each_member's_sign": {"agree": 3, "disagree": 0}, "on_each_pair's_order": {"agree": 2, "disagree": 0, "too_close_to_tell": 1}, "mean_difference": 0.113, "mean_absolute_difference_as_percent_of_the_mean_size": 13.7, "mean_absolute_difference_in_changes_between_members_as_percent_of_their_mean_size": 19.2}, "B2GP-PLYP-D3(BJ) against ωB97M-V": {"on_each_member's_sign": {"agree": 3, "disagree": 0}, "on_each_pair's_order": {"agree": 2, "disagree": 0, "too_close_to_tell": 1}, "mean_difference": 0.0733, "mean_absolute_difference_as_percent_of_the_mean_size": 7.5, "mean_absolute_difference_in_changes_between_members_as_percent_of_their_mean_size": 3.4}, "CCSD(T) against ωB97M-V": {"on_each_member's_sign": {"agree": 3, "disagree": 0}, "on_each_pair's_order": {"agree": 2, "disagree": 0, "too_close_to_tell": 1}, "mean_difference": 0.04, "mean_absolute_difference_as_percent_of_the_mean_size": 4.1, "mean_absolute_difference_in_changes_between_members_as_percent_of_their_mean_size": 2.8}}}, {"quantity": "the threshold at 0 K of dissociative ionisation, in eV", "methods_and_checks": ["A threshold is the least energy that an electron has to bring for the parts at rest, with no barrier or resonance calculated, and a negative one means that the step gives out energy. Single points in PySCF, in a triple-zeta basis with diffuse functions (quadruple zeta for CCSD(T)), on ωB97X-D3(BJ) structures, with a shared spin–orbit shift and, unless the value is vertical, zero-point energy. A member may never have been made. Each ion has the lowest form that any start reached. Other isomers weren't searched for, and may lie lower. The check that follows covers only the members that are marked as within it. On 16 measured thresholds of dissociative ionisation (of halomethanes, three hydrides and three carbonyls), ωB97M-V is off by a mean of 0.25 eV (2.1%), which passes the limit of 3% that was set beforehand, as do its trends."], "members": [{"member": "e⁻ + GaCl → Ga⁺ + Cl + 2 e⁻", "ωB97M-V": 10.67, "PBE0-D3(BJ)": 10.77, "r²SCAN-D4": 10.96, "B2GP-PLYP-D3(BJ)": 10.69, "CCSD(T)": 10.69}, {"member": "e⁻ + GaEtCl → GaEt⁺ + Cl + 2 e⁻", "ωB97M-V": 10.37, "PBE0-D3(BJ)": 10.38, "r²SCAN-D4": 10.53, "B2GP-PLYP-D3(BJ)": 10.36, "CCSD(T)": 10.42}, {"member": "e⁻ + GaEt2Cl → GaEt2⁺ + Cl + 2 e⁻", "ωB97M-V": 10.49, "PBE0-D3(BJ)": 10.42, "r²SCAN-D4": 10.54, "B2GP-PLYP-D3(BJ)": 10.43, "CCSD(T)": 10.56}], "agreement": {"margin": 0.05, "all methods": {"on_each_member's_sign": {"agree": 3, "disagree": 0}, "on_each_pair's_order": {"agree": 2, "disagree": 0, "too_close_to_tell": 1}}, "PBE0-D3(BJ) against ωB97M-V": {"on_each_member's_sign": {"agree": 3, "disagree": 0}, "on_each_pair's_order": {"agree": 2, "disagree": 0, "too_close_to_tell": 1}, "mean_difference": 0.0133, "mean_absolute_difference_as_percent_of_the_mean_size": 0.6, "mean_absolute_difference_in_changes_between_members_as_percent_of_their_mean_size": 56.7}, "r²SCAN-D4 against ωB97M-V": {"on_each_member's_sign": {"agree": 3, "disagree": 0}, "on_each_pair's_order": {"agree": 2, "disagree": 0, "too_close_to_tell": 1}, "mean_difference": 0.167, "mean_absolute_difference_as_percent_of_the_mean_size": 1.6, "mean_absolute_difference_in_changes_between_members_as_percent_of_their_mean_size": 80.0}, "B2GP-PLYP-D3(BJ) against ωB97M-V": {"on_each_member's_sign": {"agree": 3, "disagree": 0}, "on_each_pair's_order": {"agree": 3, "disagree": 0}, "mean_difference": -0.0167, "mean_absolute_difference_as_percent_of_the_mean_size": 0.3, "mean_absolute_difference_in_changes_between_members_as_percent_of_their_mean_size": 26.7}, "CCSD(T) against ωB97M-V": {"on_each_member's_sign": {"agree": 3, "disagree": 0}, "on_each_pair's_order": {"agree": 3, "disagree": 0}, "mean_difference": 0.0467, "mean_absolute_difference_as_percent_of_the_mean_size": 0.4, "mean_absolute_difference_in_changes_between_members_as_percent_of_their_mean_size": 16.7}}}, {"quantity": "the threshold at 0 K of dissociative attachment, with the electron on what remains, in eV", "methods_and_checks": ["A threshold is the least energy that an electron has to bring for the parts at rest, with no barrier or resonance calculated, and a negative one means that the step gives out energy. Single points in PySCF, in a triple-zeta basis with diffuse functions (quadruple zeta for CCSD(T)), on ωB97X-D3(BJ) structures, with a shared spin–orbit shift and, unless the value is vertical, zero-point energy. A member may never have been made. Each ion has the lowest form that any start reached. Other isomers weren't searched for, and may lie lower. Thresholds of attachment aren't checked against measurements."], "members": [{"member": "e⁻ + GaCl → Ga⁻ + Cl", "note": "One determinant may give only part of the spin–orbit lowering of the free Ga⁻, so thresholds that produce it may be too high.", "ωB97M-V": 4.58, "PBE0-D3(BJ)": 4.4, "r²SCAN-D4": 4.38, "B2GP-PLYP-D3(BJ)": 4.57, "CCSD(T)": 4.46}, {"member": "e⁻ + GaEt2Cl → GaEt2⁻ + Cl", "ωB97M-V": 3.68, "PBE0-D3(BJ)": 3.72, "r²SCAN-D4": 3.73, "B2GP-PLYP-D3(BJ)": 3.71, "CCSD(T)": 3.62}], "agreement": {"margin": 0.05, "all methods": {"on_each_member's_sign": {"agree": 2, "disagree": 0}, "on_each_pair's_order": {"agree": 1, "disagree": 0}}, "PBE0-D3(BJ) against ωB97M-V": {"on_each_member's_sign": {"agree": 2, "disagree": 0}, "on_each_pair's_order": {"agree": 1, "disagree": 0}, "mean_difference": -0.07, "mean_absolute_difference_as_percent_of_the_mean_size": 2.7, "mean_absolute_difference_in_changes_between_members_as_percent_of_their_mean_size": 24.4}, "r²SCAN-D4 against ωB97M-V": {"on_each_member's_sign": {"agree": 2, "disagree": 0}, "on_each_pair's_order": {"agree": 1, "disagree": 0}, "mean_difference": -0.075, "mean_absolute_difference_as_percent_of_the_mean_size": 3.0, "mean_absolute_difference_in_changes_between_members_as_percent_of_their_mean_size": 27.8}, "B2GP-PLYP-D3(BJ) against ωB97M-V": {"on_each_member's_sign": {"agree": 2, "disagree": 0}, "on_each_pair's_order": {"agree": 1, "disagree": 0}, "mean_difference": 0.01, "mean_absolute_difference_as_percent_of_the_mean_size": 0.5, "mean_absolute_difference_in_changes_between_members_as_percent_of_their_mean_size": 4.4}, "CCSD(T) against ωB97M-V": {"on_each_member's_sign": {"agree": 2, "disagree": 0}, "on_each_pair's_order": {"agree": 1, "disagree": 0}, "mean_difference": -0.09, "mean_absolute_difference_as_percent_of_the_mean_size": 2.2, "mean_absolute_difference_in_changes_between_members_as_percent_of_their_mean_size": 6.7}}}]}